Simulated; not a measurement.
{"formula": "AgSO3F", "space_group": "P2_1", "property": "point defect", "of": {"defect": "interstitial F"}, "method": {"name": "HSE06 supercell at one k-point, with the atoms held where r²SCAN left them after a search in PBEsol, and corrected for its size", "program": "VASP 6.6.1, with our DFT code for the band gap and the permittivities, and pydefect 0.10.1 for the correction", "known_error": "This sort of defect wasn't checked systematically, but donors' levels deeper than 0.1 eV were 0.3 eV from measured ones on average, and anion vacancies' 0.5 eV; it binds localised holes less deeply than our study in r²SCAN, by up to 2 eV in the widest gaps."}, "notes": ["Charges from +1 to −1 were calculated, in a supercell of 72 atoms whose images lie 9.7 Å apart. There, at one mean-value k-point, away from Γ, VASP relaxed nine defect structures with PBEsol, and then, with r²SCAN, the best at each charge that the defect held. A relaxation stops, often at its first step in the second functional, once it is predicted to gain under 4 meV more in the first or 8 meV in the second, and that gain is counted. One that runs out of steps may have up to 50 meV left. The size correction (after Kumagai and Oba) uses a static permittivity of 5.6 to 6.3 by axis.", "Each charge's spin was chosen at a k-point that splits degenerate levels, and in PBEsol unless another came close there, so a higher one may be the true one. Only its likeliest places were calculated, so a lower one may have been missed. Only the nearest neighbours are listed, so longer bonds may be left out.", "The remaining notes are on the crystal's structure and ground state.", "r²SCAN puts Cu's and Ag's filled d levels too high, so such a compound's gap is typically 0.8 to 1.5 eV too narrow, and can close."], "caution": "Some of these results are doubtful; see the notes after them.", "values": {"host_band_gap_eV": 4.39, "stable_charges": [0, -1], "further_charges_may_be_stable": true, "transition_levels": [{"charges": "0/-1", "above_valence_band_eV": 1.08, "below_conduction_band_eV": 3.31}]}, "structure": {"cell": {"a": 5.402, "b": 8.205, "c": 7.57, "beta": 94.94}, "sites": [["Ag", "2a", 0.2074, 0, 0.1942], ["Ag", "2a", 0.2076, 0.5253, 0.2227], ["S", "2a", 0.2742, 0.2844, 0.6511], ["S", "2a", 0.3231, 0.7619, 0.8228], ["O", "2a", 0.0593, 0.2676, 0.7523], ["O", "2a", 0.2156, 0.6151, 0.8896], ["O", "2a", 0.2201, 0.9144, 0.8791], ["O", "2a", 0.2632, 0.4164, 0.5261], ["O", "2a", 0.4067, 0.2599, 0.1705], ["O", "2a", 0.488, 0.7646, 0.2457], ["F", "2a", 0.2396, 0.7582, 0.6177], ["F", "2a", 0.2587, 0.1233, 0.5315]], "relaxed_in": "r²SCAN", "starting_structure": "a calculated one from the Materials Project"}, "ground_state": {"method": "r²SCAN", "program": "our DFT code", "energy_above_hull_meV_per_atom": 0, "magnetic_order": "none"}, "notes_on_the_results": {"notes": ["VASP then ran HSE06 on two of the defect's structures and on the perfect cell, with the atoms held. Those are the states that were stable in r²SCAN or might become so, and the hybrid hasn't tested any other charge. The valence-band top is the perfect cell's highest level, moved by r²SCAN's step from its k-point to the true top, and the gap of 4.4 eV is HSE06's by our DFT code.", "As the Fermi level rises through the gap, the defect's charge goes from 0 to −1. (0/−1) lies 1.08 eV above the valence-band top and 3.31 eV below the conduction-band bottom. No positive state was found to be stable in the gap (but no starting structure put a second hole into the first one's distortion).", "Counting from the valence-band top, the study from r²SCAN's energies, in the same gap, has (0/−1) at 2.14 eV. That study's energy at a charge of 0 isn't plain r²SCAN's, whose self-interaction tends to spread a carrier. The trapped hole's energy is taken from its orbital, as calculated in the same structure without that carrier.", "At a charge of −1, it has 3 Ag at 2.20 to 2.38 Å and 2 O at 2.63 to 2.66 Å, and 2 O atoms have moved 0.7 to 1.0 Å away from it. At a charge of 0, with one unpaired electron and 55% of the atoms' spin on one Ag, it has 2 Ag at 2.04 to 2.26 Å, and one O atom has moved 1.0 Å away from it.", "With self-interaction taken out, the study in r²SCAN traps a hole 2.14 eV from the valence-band top, at a charge of 0. Methods can differ by half an eV or more on such a carrier, even on one structure.", "At a charge of +1 at least one starting structure didn't settle, or rearranged the whole cell, and is left out.", "HSE06 often makes so wide a gap too narrow, by a few tenths of an eV or, in the widest, by over 2 eV, so levels may lie further from one edge or both than is given, and one just inside the true gap may be missed."]}, "run_times": {"this_property": ["Our DFT code, r²SCAN single point (24 atoms, 36 k-points): 24 s on 4 vCPUs (Intel Xeon 6975P-C).", "Our DFT code, HSE06 single point with band energies (24 atoms, 36 k-points, bands at 1 k-point): 2.5 min on 16 vCPUs (AMD EPYC).", "Our DFT code, r²SCAN single point with band energies (24 atoms, 60 k-points, bands at 4 k-points): 18 s on 4 vCPUs (AMD EPYC 9R45).", "Our DFT code, r²SCAN DFPT Γ-point phonons, permittivity and Born charges with their ground state (24 atoms, 36 k-points, further k-points of its own for the field's response): 7 s on one H100 GPU.", "pydefect, finite-size charge corrections, 20 runs: 2 to 5 s each on 4 vCPUs, summing to 56 s.", "Its runs, timed or not, include those on the perfect crystal, and the semilocal search for the defect's structures."]}}